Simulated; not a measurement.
{"formula": "NiV2O6", "space_group": "Amm2", "property": "orbital make-up of the electronic states", "method": {"name": "r²SCAN+U (U = 2.4 eV on Ni and 1 eV on V), with Löwdin's projections of the states", "program": "our DFT code", "known_error": "In our tests on eleven compounds of Cr to Ni, VASP's U, which acts on other orbitals than our DFT code's, gave the d states 1 to 9 points more of the valence edge, in one made the lowest empty state another band's, and moved the d states' centre up by up to 0.4 eV and the anion's p down by up to 0.6 in the five where those were compared, while another choice of orbitals often changes a share by 10 to 60% of itself."}, "notes": ["Our DFT code projects the states on free atoms' orbitals, made orthogonal by Löwdin's method, and our own script averages over energy, so counts and shares are approximate.", "A shell's centre is the mean energy of the middle 80% of its filled states, over all its element's atoms, and its marks are the means around their 10% and 90% points. Its count includes its share of the bonds, so a formally empty shell has one too.", "What a shell has below the lowest energy that is counted, as in the 2s bands of N, O and F, is left out, so its count can be short.", "Energies are from the valence-band top, and states are counted down to −12 eV. A shell may have gaps between its marks, so its centre is a mean and needn't be a level. Weight in a distant band can pull a mark far out, and the centre too.", "The U lowers the filled states of the shell that it acts on and raises the empty ones, so these figures depend on its size.", "The shares of the highest filled and the lowest empty state are means over any states that are degenerate with them. Those within 0.3 eV can differ, since a flatter band nearby can outweigh that state.", "The rest of the states lies in shells that aren't named, such as most elements' outer s, or in no orbital, as between the atoms. Most metals' empty p shells aren't projected on, so their neighbours' counts and shares take in part of that weight.", "The remaining notes are on the crystal's structure and ground state.", "In our tests on oxides of divalent Mn or Ni, the gap in r²SCAN with a U was mostly too narrow, by up to 1.8 eV.", "r²SCAN+U can choose the wrong magnetic order, or give one to a crystal that really has none."], "caution": "The crystal's structure or ground state is in some doubt; see the notes after the results.", "structure": {"cell": {"a": 5.146, "b": 5.434, "c": 9.304}, "sites": [["Ni", "2a", 0, 0, 0], ["V", "2a", 0, 0, 0.384], ["V", "2b", 0.5, 0, 0.5135], ["O", "2a", 0, 0, 0.2083], ["O", "2b", 0.5, 0, 0.6821], ["O", "8f", 0.2428, 0.2218, 0.4513]], "relaxed_in": "r²SCAN+U (U = 2.4 eV on Ni and 1 eV on V)", "starting_structure": "a calculated one from the Alexandria database"}, "values": {"filled_shells": {"Ni 3d": {"electrons_per_atom": 8.1, "centre_eV": -2.55, "lower_mark_eV": -5.2, "upper_mark_eV": -0.6}, "V 3d": {"electrons_per_atom": 2.9, "centre_eV": -3.51, "lower_mark_eV": -5.0, "upper_mark_eV": -1.8}, "O 2p": {"electrons_per_atom": 4.8, "centre_eV": -2.59, "lower_mark_eV": -4.8, "upper_mark_eV": -0.6}}, "shares_within_0.3_eV_of_the_valence_band_top_percent": {"O 2p": 75, "Ni 3d": 21, "V 3d": 2, "the rest": 2}, "shares_within_0.3_eV_of_the_conduction_band_bottom_percent": {"V 3d": 79, "O 2p": 14, "Ni 3d": 3, "the rest": 4}, "shares_of_the_highest_filled_state_percent": {"O 2p": 79, "Ni 3d": 17, "V 3d": 3, "the rest": 2}, "shares_of_the_lowest_empty_state_percent": {"V 3d": 80, "O 2p": 12, "Ni 3d": 3, "the rest": 5}}, "ground_state": {"method": "r²SCAN+U", "program": "our DFT code", "energy_above_hull_meV_per_atom": 99, "magnetic_order": "antiferromagnetic"}, "notes_on_the_results": {"notes": ["The remaining notes are on the crystal's structure and ground state.", "Another structure of this formula, a measured one (COD 2002496) in space group P-1, lies 99 meV per atom below the crystal."]}, "run_times": {"this_property": ["Our DFT code, r²SCAN+U single point with density of states (18 atoms, 96 k-points, 768-point k-mesh for the density of states, spin-polarised): 91 s on 16 vCPUs (AMD EPYC)."]}}